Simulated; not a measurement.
{"formula": "BaAuGa3", "space_group": "I4mm", "property": "Bader charges", "method": {"name": "r²SCAN, with Bader's analysis of the density", "program": "our DFT code", "known_error": "In our tests on over 100 crystals, our DFT code's and VASP's mean charges of an element differed by 0.01 e in the median, and by about 0.3 e at most, in perchlorates, where our DFT code's match a calculation with all the electrons."}, "notes": ["Sites are numbered by element in the order of the structure's list, and are given only where an element's atoms differ by 0.05 e or more.", "A Bader charge is not an oxidation state: in a salt it's usually smaller, and in an alloy it also counts how the atoms share the space.", "Our own script averages the atoms' charges, and gives any maximum of the density on a bond between two like atoms of a non-metal or metalloid to those atoms.", "Electrons between the atoms, as in an electride, count as an atom's unless the density has a maximum there.", "The values leave out spin–orbit coupling."], "values": {"mean_charges_e": {"Ba": 1.26, "Au": -1.12, "Ga": -0.05}, "charges_of_unlike_sites_e": {"Ga1": -0.27, "Ga2": 0.06}, "mean_basin_volumes_Å3": {"Ba": 25.7, "Au": 27.4, "Ga": 20.0}}, "structure": {"cell": {"a": 4.521, "c": 11.066}, "sites": [["Ba", "2a", 0, 0, 0], ["Au", "2a", 0, 0, 0.3714], ["Ga", "2a", 0, 0, 0.6131], ["Ga", "4b", 0, 0.5, 0.2474]], "relaxed_in": "r²SCAN", "starting_structure": "a calculated one from the Alexandria database"}, "ground_state": {"method": "r²SCAN", "program": "our DFT code", "energy_above_hull_meV_per_atom": 14, "magnetic_order": "none"}, "notes_on_the_results": {"notes": ["The remaining notes are on the crystal's structure and ground state.", "The crystal lies 14 meV per atom above another structure of this formula, one built by analogy with a form of BaAuCd₃, in space group Cmcm."]}, "run_times": {"this_property": ["Our DFT code, r²SCAN single point with Bader charges (5 atoms, 864 k-points): 24 s on 4 vCPUs (AMD EPYC)."]}}